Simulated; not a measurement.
{"formula": "TaS2", "space_group": "Fmm2", "property": "band gap", "method": {"name": "HSE06, without phonons or spin–orbit coupling", "program": "dft", "known_error": "In our tests HSE06 left no gap in two magnets that are measured to have one of about 1 eV or more."}, "notes": ["The calculation keeps the crystal's symmetry, so it could miss a gap that needs orbitals or charges to order, or atoms to pair.", "Spin–orbit coupling, which is left out, can open a gap in a partly filled 4d or 5d shell.", "An atomic sphere holds only a third to three quarters of a 4d or 5d ion's spin.", "The remaining notes are on the crystal's structure and ground state.", "The magnetic orders were compared without spin–orbit coupling, which is strong on Ta, and can change which is lowest."], "caution": "The crystal's structure or ground state is in some doubt; see the notes after the results.", "structure": {"cell": {"a": 3.333, "b": 12.461, "c": 5.749}, "sites": [["Ta", "4a", 0, 0, 0], ["S", "8c", 0, 0.1249, 0.334]], "relaxed_in": "r²SCAN+rVV10", "starting_structure": "a calculated one from the Open Quantum Materials Database"}, "values": {"band_gap_eV": 0.0, "sizes_of_the_largest_moments_within_atomic_spheres_μB": {"Ta": 0.36}}, "ground_state": {"method": "r²SCAN+rVV10", "program": "dft", "energy_above_hull_meV_per_atom": 6, "band_gap_eV": 0.0, "band_gap_with_spin_orbit_eV": 0.0, "magnetic_order": "ferromagnetic", "kind_of_order_is_decided_in_this_method": false}, "notes_on_the_results": {"notes": ["It isn't counted as a half-metal in HSE06: the minority spin has a gap of 0.81 eV, but the Fermi level lies at or beyond its upper edge.", "The remaining notes are on the crystal's structure and ground state.", "The crystal lies 6 meV per atom above another structure of this formula, a measured one (COD 9007815) in space group P6_3/mmc.", "The magnetic order is undecided, since the lowest states are too close to rank with confidence. DFT often gives a metal weak moments that the real one lacks, so this one's may not be real."]}, "run_times": {"this_property": ["HSE06 single point with band energies, 2 runs (3 atoms, 256 k-points, bands at 5 k-points, spin-polarised): 16 to 22 s each on 16 vCPUs (AMD EPYC).", "PBEsol+U single point, 4 runs (3 atoms, 63 k-points, spin-polarised): 4 to 7 s each on 4 vCPUs (AMD EPYC), summing to 22 s.", "PBEsol+U search for the lowest filling of the orbitals (3 atoms, 63 k-points, spin-polarised, light settings): 3 s on 4 vCPUs (AMD EPYC).", "Together these used 12 vCPU-minutes."]}}